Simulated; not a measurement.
{"formula": "Mg3In5", "space_group": "Cm", "property": "Bader charges", "method": {"name": "r²SCAN, with Bader's analysis of the density", "program": "our DFT code", "known_error": "In our tests on over 100 crystals, our DFT code's and VASP's mean charges of an element differed by 0.01 e in the median, and by about 0.3 e at most, in perchlorates, where our DFT code's match a calculation with all the electrons."}, "notes": ["Sites are numbered by element in the order of the structure's list, and are given only where an element's atoms differ by 0.05 e or more.", "A Bader charge is not an oxidation state: in a salt it's usually smaller, and in an alloy it also counts how the atoms share the space.", "Our own script averages the atoms' charges, and gives any maximum of the density on a bond between two like atoms of a non-metal or metalloid to those atoms.", "Electrons between the atoms, as in an electride, count as an atom's unless the density has a maximum there."], "caution": "The crystal's structure or ground state is in some doubt; see the notes after the results.", "values": {"mean_charges_e": {"Mg": 1.41, "In": -0.84}, "charges_of_unlike_sites_e": {"Mg1": 1.38, "Mg2": 1.38, "Mg3": 1.43, "Mg4": 1.41, "In1": -0.31, "In2": -0.93, "In3": -1.25, "In4": -0.5, "In5": -0.9, "In6": -0.96}, "mean_basin_volumes_Å3": {"Mg": 8.7, "In": 33.7}}, "structure": {"cell": {"a": 6.086, "b": 16.514, "c": 8.108, "beta": 107.25}, "sites": [["Mg", "2a", 0, 0, 0], ["Mg", "2a", 0.3863, 0, 0.3608], ["Mg", "4b", 0.114, 0.1656, 0.6841], ["Mg", "4b", 0.2108, 0.2399, 0.3298], ["In", "2a", 0.418, 0, 0.7977], ["In", "2a", 0.8617, 0, 0.6288], ["In", "4b", 0.0705, 0.3485, 0.5992], ["In", "4b", 0.3512, 0.3036, 0.9682], ["In", "4b", 0.3951, 0.1263, 0.0839], ["In", "4b", 0.4031, 0.4084, 0.3043]], "relaxed_in": "r²SCAN", "starting_structure": "a calculated one from the Alexandria database"}, "ground_state": {"method": "r²SCAN", "program": "our DFT code", "energy_above_hull_meV_per_atom": 61, "magnetic_order": "none"}, "notes_on_the_results": {"notes": ["The remaining notes are on the crystal's structure and ground state.", "The crystal's relaxation moved far from the starting structure.", "Another structure of this formula, one from our own calculations in space group I4/mmm, lies 43 meV per atom below the crystal."]}, "run_times": {"this_property": ["Our DFT code, r²SCAN single point with Bader charges (16 atoms, 240 k-points): 39 s on 16 vCPUs (Intel Xeon)."]}}